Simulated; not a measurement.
{"formula": "Cs2MgFe(CN)6", "space_group": "Fm-3m", "property": "Mössbauer parameters", "of": {"nucleus": "57Fe"}, "method": {"name": "r²SCAN", "program": "dft", "known_error": "In our tests its isomer shifts missed 37 measured ones by 0.07 mm/s on average, and its splittings were typically a quarter off, but far more in FeSi, FeP and FeSe and where d orbitals are nearly degenerate."}, "notes": ["The parameters are for atoms at rest. Velocities are for the γ ray of 14.41 keV.", "The isomer shift is against α-iron, at room temperature, from the density at the nucleus by a straight line that is fitted to the measured shifts of 37 sites.", "The remaining notes are on the crystal's structure and ground state.", "The gap in r²SCAN is typically 20 to 30% too narrow, by our tests."], "structure": {"cell": {"a": 10.385}, "sites": [["Cs", "8c", 0.25, 0.25, 0.25], ["Mg", "4a", 0, 0, 0], ["Fe", "4b", 0.5, 0.5, 0.5], ["C", "24e", 0.3192, 0, 0], ["N", "24e", 0.2068, 0, 0]], "relaxed_in": "r²SCAN", "starting_structure": "a calculated one from the Materials Project"}, "values": {"sites": {"Fe": {"isomer_shift_mm_per_s": -0.19, "quadrupole_splitting_mm_per_s": 0}}}, "ground_state": {"method": "r²SCAN", "program": "dft", "energy_above_hull_meV_per_atom": 0, "magnetic_order": "none"}, "notes_on_the_results": {"notes": ["By Löwdin's projections, Fe's d orbitals hold 6.83 electrons. These counts move charge from anions to cations, so they compare only between sites with like neighbours, and to about 0.03 electron."]}, "run_times": {"this_property": ["r²SCAN single point with electric field gradients (16 atoms, 5×5×5 k-mesh): 8 s on 4 vCPUs (AMD EPYC).", "r²SCAN single point (16 atoms, 5×5×5 k-mesh): 9 s on 4 vCPUs (AMD EPYC).", "Together these used 68 vCPU-seconds."]}}